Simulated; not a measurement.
{"formula": "WOCl4", "space_group": "I4", "property": "the electronic and static permittivities, Born charges and optical vibrations at Γ", "method": {"name": "the dielectric response, starting from the crystal as relaxed in PBE0", "program": "our DFT code", "run_in": "PBE0", "as_run": ["Our DFT code calculated the response to a field and the vibrations at Γ by perturbation theory in PBE0, for the relaxed crystal."], "by_quantity": ["birefringence: PBE0, of the electrons alone, at long wavelengths; in size", "refractive index: PBE0, of the electrons alone, at long wavelengths"], "in_general": "Perturbation theory gives the electronic permittivity and, except in most magnets, the Born charges. Where it can't take the ground state's functional, another stands in. Harmonic vibrations give the ions' part. Against measurements, r²SCAN's electronic permittivity was typically 5% off (HSE06's 2%), at worst 31% high or 66% low, and the top frequency 3%. Across 120 crystals, r²SCAN's static permittivity was typically 4% off below 20, and 21% above. Our DFT code gives the electrons' response and force constants. A repeat uses VASP. Our own scripts take slopes where runs give only forces or Berry phases, impose symmetry and sum rules, find the modes, and apply Gonze and Lee's formulas."}, "notes": ["Our DFT code calculated the response to a field and the vibrations at Γ by perturbation theory in PBE0, for the relaxed crystal."], "caution": "Some of these results are doubtful; see the notes after them.", "structure": {"cell": {"a": 9.611, "c": 3.995}, "sites": [["W", "2a", 0, 0, 0], ["O", "2a", 0, 0, 0.4266], ["Cl", "8c", 0.0523, 0.771, 0.9143]], "relaxed_in": "PBE0", "starting_structure": "a measured one from the Crystallography Open Database"}, "values": {"electronic_permittivity": 2.67, "static_permittivity": 3.5, "refractive_index": 1.633, "birefringence": 0.013, "lowest_optical_vibration_at_Γ_in_cm⁻¹": 22, "highest_vibration_at_Γ_without_the_longitudinal_shift_in_cm⁻¹": 897, "highest_vibration_at_Γ_with_the_longitudinal_shift_in_cm⁻¹": 970}, "notes_on_the_results": {"notes": ["Electronic permittivity ε∞, with the ions held: 2.68 in the plane of a and b and 2.64 along c, with a mean of 2.67. Well below the gap and above the vibrations, the mean gives a refractive index of 1.633, and the birefringence is 0.013, with the lower index for a field along c.", "Born charges in e, as means over directions: W +4.95, O −1.77 (principal values −4.38, −0.46 and −0.46), Cl −0.80 (principal values −1.76, −0.38 and −0.24). For a shift and a field along c they are +5.46, −4.38 and −0.27.", "Static permittivity, with the ions free and the cell held: 3.56 in the plane of a and b and 3.29 along c, with a mean of 3.47. Of the 0.80 that the ions add to the mean, 0.33 comes from the vibration at 373 cm⁻¹ (kinetic energy 79% Cl and 21% W), 0.18 from that at 136 cm⁻¹ (85% Cl and 12% W) and 0.15 from that at 897 cm⁻¹ (93% O). The polar vibrations' mean frequency, weighted by what each adds and taken over inverse squares, is 230 cm⁻¹. That leaves out those under 136 cm⁻¹, which together add only 0.02.", "Optical vibrations at Γ, without the longitudinal shift, in cm⁻¹: 22*, 100, 118* (×2), 136* (×2), 175*, 212, 328, 339* (×2), 373* (×2), 403*, 897*. Those marked * are infrared-active. The lowest one's kinetic energy is 100% Cl, and the highest one's 93% O. With the field that a long polar wave brings, the highest frequency in any direction is 970 cm⁻¹."], "on_the_method": {"caveats": ["Its layers, chains or molecules are all but unbound in this functional, so its volume probably depends on where the relaxation stopped."]}}, "run_times": {"this_calculation": ["Our DFT code, PBE0 DFPT Γ-point phonons with their ground state (6 atoms, 81 k-points): 6.7 min on 32 vCPUs (AMD EPYC).", "Our DFT code, PBE0 single point (6 atoms, 24 k-points): 7 s on 16 vCPUs (AMD EPYC).", "Our DFT code, PBE0 DFPT permittivity and Born charges with their ground state (6 atoms, 24 k-points): 2.2 min on 16 vCPUs (AMD EPYC).", "Together these used 4.2 vCPU-hours."]}}